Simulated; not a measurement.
{"formula": "ScIn", "space_group": "P4/mmm", "property": "orbital make-up of the electronic states", "method": {"name": "r²SCAN, with Löwdin's projections of the states", "program": "our DFT code", "known_error": "In our tests on 61 crystals, our DFT code and VASP agreed within 0.05 eV on a centre and 1 point on a share nine times in ten, but another choice of orbitals often changes a share by 10 to 60% of itself, and typically moves a centre by 0.1 eV, or by 0.3 for an early metal's d and 0.7 for a metal's p."}, "notes": ["Our DFT code projects the states on free atoms' orbitals, made orthogonal by Löwdin's method, and our own script averages over energy, so counts and shares are approximate.", "A shell's centre is the mean energy of the middle 80% of its filled states, over all its element's atoms, and its marks are the means around their 10% and 90% points. Its count includes its share of the bonds, so a formally empty shell has one too.", "Energies are from the Fermi level, and states are counted down to −17 eV. A shell may have gaps between its marks, so its centre is a mean and needn't be a level. Weight in a distant band can pull a mark far out, and the centre too.", "Densities of states are of both spins, and are converged to about 5%, except beside narrow peaks and in dips. Those at the Fermi level are averaged over about 0.1 eV, so beside a steep edge they take in its tail.", "The rest of the states lies in shells that aren't named, such as most elements' outer s, or in no orbital, as between the atoms. Most metals' empty p shells aren't projected on, so their neighbours' counts and shares take in part of that weight.", "The d shell of Sc is wide enough to take in part of the neighbours' states, so its weight in the filled states and at the Fermi level can be too high.", "These states are calculated without spin–orbit coupling, which would split In 5p.", "The remaining notes are on the crystal's structure and ground state.", "r²SCAN can give a metal moments that are too large, or that the real one lacks, and can choose the wrong order."], "caution": "The crystal's structure or ground state is in some doubt; see the notes after the results.", "values": {"filled_shells": {"Sc 3d": {"electrons_per_atom": 1.9, "centre_eV": -1.44, "lower_mark_eV": -4.6, "upper_mark_eV": -0.3}, "In 5s": {"electrons_per_atom": 1.1, "centre_eV": -5.93, "lower_mark_eV": -8.1, "upper_mark_eV": -2.8}, "In 5p": {"electrons_per_atom": 2.5, "centre_eV": -2.56, "lower_mark_eV": -6.3, "upper_mark_eV": -0.8}}, "states_at_the_fermi_level_per_eV_per_atom": 0.54, "mean_states_per_eV_per_atom_in_ranges_from_the_fermi_level": {"−1.5 to 0 eV": 0.64, "−0.3 to 0 eV": 0.49, "0 to 0.3 eV": 0.55, "0 to 1.5 eV": 0.73}, "shares_at_the_fermi_level_percent": {"Sc 3d": 76, "In 5p": 16, "In 5s": 2, "the rest": 7}, "states_at_the_fermi_level_per_eV_per_atom_of_its_element": {"Sc 3d": 0.82, "In 5s": 0.019, "In 5p": 0.17}}, "structure": {"cell": {"a": 3.195, "c": 4.365}, "sites": [["Sc", "1a", 0, 0, 0], ["In", "1d", 0.5, 0.5, 0.5]], "relaxed_in": "r²SCAN", "starting_structure": "a calculated one from the Materials Project"}, "ground_state": {"method": "r²SCAN", "program": "our DFT code", "energy_above_hull_meV_per_atom": 0, "magnetic_order": "antiferromagnetic"}, "notes_on_the_results": {"notes": ["Within 1.5 eV of the Fermi level the density of states, per eV and atom and averaged over about 0.1 eV, is highest (1.03) at +0.80 eV. Within 1.5 eV of the Fermi level it is lowest (0.48) at −0.20 eV.", "The remaining notes are on the crystal's structure and ground state.", "Learned potentials relaxed some other structures of this formula and put them higher, and DFT didn't calculate them, so one may still be lower."]}, "run_times": {"this_property": ["Our DFT code, r²SCAN single point with density of states (4 atoms, 484 k-points, 3,528-point k-mesh for the density of states, spin-polarised): 12 s on 16 vCPUs (AMD EPYC)."]}}